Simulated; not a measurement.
{"formula": "TiTaNb14", "space_group": "Cmmm", "property": "relaxed structure and formation energy", "method": {"name": "r²SCAN", "program": "dft", "known_error": "On alloys and other crystals with few anions or none in our tests, it missed measured formation enthalpies by 0.05 eV per atom and volumes by 1.5% on average. Its competing phases and elements may have used any of our builds. Put on one zero, their energies agreed within 0.13 meV per atom in nine of ten, but about one magnetic run in fifty ended in another state."}, "notes": ["A learned potential took the relaxation's first steps, and DFT finished it. No distortion of lower symmetry was looked for, except any that an order of spins or orbitals brings, so the crystal may be unstable against one.", "The values with spin–orbit coupling rest on a further run, with no atom moved. All the others leave it out.", "The hull is built from a list of measured and predicted phases of these elements, in the same method. Most of those were relaxed by a learned potential and then loosely by DFT, which in a few left the potential's cell as it was.", "In our tests the cohesive energies of 22 transition metals missed by 0.4 eV per atom on average, and a compound carries its elements' errors in proportion.", "The states at the Fermi level are averaged over about 0.1 eV.", "A label such as Nb1 counts that element's sites, in the structure's order.", "The formation energy is relative to ω-Ti (lower in r²SCAN than its usual form), bcc Ta and bcc Nb.", "Our list of phases has no other structure of this formula, so none was compared.", "This is the lowest state found from 14 collinear starts."], "values": {"formation_energy_eV_per_atom": 0.007, "energy_above_hull_meV_per_atom": 8, "cohesive_energy_eV_per_atom": 6.41, "band_gap_eV": 0.0, "states_at_fermi_level_per_eV_per_atom": 1.42, "unenhanced_sommerfeld_coefficient_mJ_per_K2_per_mol_of_atoms": 3.36, "density_g_per_cm3": 8.84, "volume_Å3_per_atom": 17.96, "magnetic_order": "none", "formation_energy_with_spin_orbit_eV_per_atom": 0.006, "band_gap_with_spin_orbit_eV": 0.0, "states_at_fermi_level_with_spin_orbit_per_eV_per_atom": 1.43, "dimensions_of_bonding": 3, "is_polar": false, "nearest_neighbours_Å": {"Nb–Nb": 2.82, "Ta–Nb": 2.86, "Ti–Nb": 2.86}, "neighbours": {"Ti": "12 Nb (4 at 2.86, 4 at 2.88 and 4 at 3.25 Å) and 2 Ta at 3.30 Å", "Ta": "12 Nb (4 at 2.86, 4 at 2.87 and 4 at 3.27 Å) and 2 Ti at 3.30 Å", "Nb1, Nb2 and Nb4": "14 Nb (8 at 2.83 to 2.89 and 6 at 3.28 to 3.34 Å)", "Nb3": "10 Nb (4 at 2.82, 2 at 3.30 and 4 at 3.31 Å), 2 Ti at 2.86 Å and 2 Ta at 2.86 Å", "Nb5": "12 Nb (8 at 2.82 to 2.89 and 4 at 3.30 to 3.34 Å), 1 Ti at 3.25 Å and 1 Ta at 3.27 Å", "Nb6": "12 Nb (6 at 2.83 to 2.87 and 6 at 3.28 to 3.31 Å), 1 Ta at 2.87 Å and 1 Ti at 2.88 Å"}, "lowest_mixture_of_other_formulas": [{"formula": "TaNb15", "space_group": "Cmmm", "share_of_atoms": 0.906, "formation_energy_eV_per_atom": -0.001, "structure_is_by_analogy": true}, {"formula": "Ti", "share_of_atoms": 0.062}, {"formula": "Ta3Nb13", "space_group": "Amm2", "share_of_atoms": 0.031, "formation_energy_eV_per_atom": -0.003, "structure_is_from": "Alexandria"}], "energy_above_that_mixture_meV_per_atom": 8}, "structure": {"cell": {"a": 6.609, "b": 9.334, "c": 9.314}, "sites": [["Ti", "2a", 0, 0, 0], ["Ta", "2b", 0.5, 0, 0], ["Nb", "2c", 0.5, 0, 0.5], ["Nb", "2d", 0, 0, 0.5], ["Nb", "4e", 0.25, 0.25, 0], ["Nb", "4f", 0.25, 0.25, 0.5], ["Nb", "8n", 0, 0.2486, 0.2449], ["Nb", "8o", 0.2506, 0, 0.2526]], "relaxed_in": "r²SCAN", "before_relaxation": {"source": "a calculated one from the Alexandria database", "space_group": "Cmmm", "cell": {"a": 6.604, "b": 9.365, "c": 9.396}, "sites": [["Ti", "2a", 0, 0, 0], ["Ta", "2b", 0.5, 0, 0], ["Nb", "2c", 0.5, 0, 0.5], ["Nb", "2d", 0, 0, 0.5], ["Nb", "4e", 0.25, 0.25, 0], ["Nb", "4f", 0.25, 0.25, 0.5], ["Nb", "8n", 0, 0.2488, 0.2449], ["Nb", "8o", 0.2508, 0, 0.2517]]}}, "notes_on_the_results": {"notes": ["The relaxed crystal is itself among the listed phases, one from Alexandria."]}, "run_times": {"relaxation_and_ground_state": ["The learned potential PET-MAD, first guess at the structure, which DFT may not use (16 atoms): 11 s on 4 vCPUs (Intel Xeon).", "r²SCAN single point, 4 runs (16 atoms): from 20 s (128 k-points, light settings) to 33 s (144 k-points, light settings) on 4 vCPUs (Intel Xeon), summing to 1.8 min.", "r²SCAN single point, 20 runs: from 7 s (16 atoms, 108 k-points, spin-polarised, light settings) to 3.0 min (32 atoms, 54 k-points, spin-polarised, light settings) on 16 vCPUs, summing to 15 min.", "r²SCAN relaxation, 3 runs (16 atoms, 5 steps): from 19 s (144 k-points, spin-polarised) to 61 s (768 k-points) on 16 vCPUs, summing to 1.7 min.", "r²SCAN single point with band energies (16 atoms, 144 k-points, bands at 140 k-points): 13 s on 16 vCPUs (AMD EPYC).", "r²SCAN single point with density of states (16 atoms, 90 k-points, 720-point k-mesh for the density of states): 25 s on 16 vCPUs (Intel Xeon).", "r²SCAN+SOC single point with density of states (16 atoms, 90 k-points, 720-point k-mesh for the density of states): 58 s on 16 vCPUs (Intel Xeon).", "Together these used 5.0 vCPU-hours."]}}